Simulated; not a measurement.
{"formula": "Ca4Ag3Sn", "space_group": "R-3m", "property": "surface energy and work function", "of": {"face": "(1 0 -1 1)", "terminations": ["Ag, with Ca at 0.55 Å, Ag at 1.13 Å, Ca at 1.67 Å and Sn at 2.23 Å beneath it as cut", "Ca, with Ag at 0.57 Å, Ca at 1.12 Å and Sn at 1.68 Å beneath it as cut"]}, "method": {"name": "r²SCAN on a slab", "program": "dft", "known_error": "In our r²SCAN tests, work functions were 0.2 eV too low on average and up to 0.7 (37 faces of 16 crystals), and five elements' mean surface energies within 21% of measurement; compounds' are untested."}, "notes": ["The surface stress is rough: in our test on one face of a metal, it went from 0.8 to 1.9 N/m with the mesh and the thickness.", "The cut breaks 21.7 Ca–Ag (3.20 to 3.21 Å), 10.8 Ca–Ca (3.69 to 3.78 Å), 6.5 Ag–Ag (3.69 Å) and 4.3 Ca–Sn (3.23 Å) bonds per nm², for the two new faces together.", "The slab's two sides differ, so its energy and stress are their means, and any pair of numbers is in the order of the terminations.", "The slab is bare and stoichiometric. A learned potential (PET-OMat) chose its cut and starting positions, from which r²SCAN relaxed it, with its middle held. A reconstruction may have been missed, and no other thickness was tried.", "The values leave out spin–orbit coupling."], "caution": "Some of these results are doubtful; see the notes after them.", "structure": {"cell": {"a": 5.236, "c": 26.068}, "sites": [["Ca", "6c", 0, 0, 0.1232], ["Ca", "6c", 0, 0, 0.374], ["Ag", "3a", 0, 0, 0], ["Ag", "6c", 0, 0, 0.2521], ["Sn", "3b", 0, 0, 0.5]], "relaxed_in": "r²SCAN", "starting_structure": "a calculated one from the Alexandria database", "slab": {"atoms": 24, "thickness_A": 13.4, "surface_cell": {"a": 5.24, "b": 9.2, "gamma": 106.5}}}, "values": {"mean_surface_energy_J_per_m2": 0.79, "work_function_eV": [2.92, 2.67], "mean_tensile_surface_stress_averaged_over_directions_N_per_m": 0.3, "outer_atoms_move_out_from_slab_middle_A": [{"Ag": -0.29}, {"Ca": -0.06}]}, "ground_state": {"method": "r²SCAN", "program": "dft", "energy_above_hull_meV_per_atom": 35, "magnetic_order": "none"}, "notes_on_the_results": {"notes": ["Another cut of this face, which the learned potential puts about as low or lower, wasn't calculated to the end or failed a check."]}, "run_times": {"this_property": ["The learned potential PET-OMat, first guess at the structure, which DFT may not use (8 atoms): 7 s on 4 vCPUs (AMD EPYC).", "The learned potential PET-OMat, screening and relaxations of candidate slabs, 3 runs (at most 112 atoms): from 30 s (1 face) to 3.5 min (15 faces) on 16 vCPUs (AMD EPYC), summing to 4.8 min.", "r²SCAN relaxation in a fixed cell, 6 runs (cell with vacuum): from 25 s (16 atoms, 49 k-points, 4 steps) to 3.5 min (48 atoms, 16 k-points, 8 steps) on 16 vCPUs (Intel Xeon), summing to 7.5 min.", "r²SCAN single point, 10 runs: from 18 s (16 atoms, 121 k-points, cell with vacuum) to 3.6 min (48 atoms, 36 k-points, cell with vacuum) on 16 vCPUs (Intel Xeon), summing to 12 min.", "r²SCAN single point (8 atoms, 900 k-points): 1.8 min on 4 vCPUs (Intel Xeon).", "Together these used 6.7 vCPU-hours.", "These runs were for 6 cuts of its faces together."]}}